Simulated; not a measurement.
{"formula": "Hf4CoGa", "space_group": "I422", "property": "magnetic ordering temperature, exchange couplings and magnons", "method": {"name": "r²SCAN linear response, with a classical Monte Carlo", "program": "The DFT code and UppASD 6.0.2"}, "notes": ["The spins are turned slightly, with all the electrons free to relax, and the energy is mapped on E = −Σ J e·e over pairs of unit vectors, so a positive J favours parallel spins.", "The Curie–Weiss temperature is much rougher than an ordering temperature, and can have the wrong sign where couplings compete.", "A coupling's neighbours are the number of such pairs that an atom of its first site has, on average.", "The values leave out spin–orbit coupling.", "The remaining notes are on the crystal's structure and ground state.", "r²SCAN puts the magnetic metals Cr, Fe and Co too low in energy beside many of their compounds, so one that has been made can seem unstable, most of all where that element is among its competing phases.", "r²SCAN can give a metal moments that are too large, or that the real one lacks, and can choose the wrong order."], "caution": "Some of these results are doubtful; see the notes after them.", "structure": {"cell": {"a": 6.532, "c": 5.254}, "sites": [["Hf", "8j", 0.1605, 0.6605, 0.25], ["Co", "2a", 0, 0, 0], ["Ga", "2b", 0, 0, 0.5]], "relaxed_in": "r²SCAN", "starting_structure": "a calculated one from the Open Quantum Materials Database"}, "values": {"curie_temperature_K": 126, "mean_field_temperature_K": 196, "curie_weiss_temperature_K": 196, "model_keeps_the_order": true, "magnon_bandwidth_meV": 333, "spin_wave_stiffness_meV_Å2": 619, "exchange_stiffness_pJ_per_m": 1.2, "mean_spins_with_what_they_induce_μB": {"Co": 0.53}, "chief_couplings": [{"pair": "Co–Co", "distance_Å": 5.25, "neighbours": 2, "J_meV": 16.1}, {"pair": "Co–Co", "distance_Å": 5.31, "neighbours": 8, "J_meV": 1.8}, {"pair": "Co–Co", "distance_Å": 6.53, "neighbours": 4, "J_meV": -0.8}, {"pair": "Co–Co", "distance_Å": 8.38, "neighbours": 8, "J_meV": 0.6}, {"pair": "Co–Co", "distance_Å": 9.24, "neighbours": 4, "J_meV": 1.8}, {"pair": "Co–Co", "distance_Å": 10.51, "neighbours": 2, "J_meV": 1.9}, {"pair": "Co–Co", "distance_Å": 10.63, "neighbours": 8, "J_meV": -0.6}]}, "ground_state": {"method": "r²SCAN", "program": "dft", "energy_above_hull_meV_per_atom": 92, "magnetic_order": "ferromagnetic"}, "notes_on_the_results": {"notes": ["In this calculation it is a metal.", "All of one atom's couplings add up to: Co +50.6 meV. The model fades them out between 12 and 24 Å, and each sum is of the faded ones, though the chief couplings are given whole.", "In the model this order is stable against every small turn, so no spiral, canting or other order lies lower.", "Moments this small change their size as they turn, which the model leaves out, so the temperatures may be wrong by a factor of two or more.", "The magnons are from linear spin-wave theory without anisotropy. Their stiffness is the geometric mean of three principal values that run from 360 to 1800 meV Å². The higher magnons would be broadened by the electrons' spin flips. The model holds these small moments at a fixed size, so its magnons may be far off.", "The response is on a k-mesh of 1,000 points, with a smearing of 0.1 eV.", "A metal's distant couplings converge slowly. In our test on 142 metals of up to 16 atoms, by the force theorem, a k-mesh 1.5 times as fine, with the couplings faded out by 36 Å, changed the mean-field temperature by a median 1%. It changed those stiffnesses and magnon speeds that we would give as values by a median 3%, and one in ten by over 14%, and it reversed the order's stability against small turns in 9 of the metals.", "The remaining notes are on the crystal's structure and ground state.", "Another structure of this formula, one from Alexandria in space group P4/mcc, lies 42 meV per atom below the crystal."]}, "run_times": {"this_property": ["r²SCAN single point (6 atoms, 5×5×5 k-mesh, spin-polarised, light settings): 17 s on 4 vCPUs (Intel Xeon).", "r²SCAN single point with exchange couplings (6 atoms, 10×10×10 k-mesh, spin-polarised): 10 min on 8 vCPUs (Intel Xeon).", "UppASD, classical Heisenberg Monte Carlo temperature scan with the model's ground state and spin waves (1 spin and 250 couplings per cell, supercells of some thousands of spins): 4.9 min on 2 vCPUs (AMD EPYC).", "Together these used 91 vCPU-minutes."]}}